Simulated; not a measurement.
{"formula": "LaPdSnGe", "space_group": "Cmcm", "property": "optical response and colour of a metal", "method": {"name": "r²SCAN", "program": "dft", "known_error": "In our tests on 21 metals, its reflectance near 633 nm missed the measured one by 4 percentage points in the median, but by 19 to 28 in copper, TiN and AuAl₂, and in an earlier test by 38 in VN."}, "notes": ["The spectrum is that of independent particles, without local fields or spin–orbit coupling. The free electrons' damping isn't calculated, but taken as 0.1 eV. The transitions between bands are smeared by 0.1 eV, and their lifetimes, which would smooth peaks and dips, are left out.", "A reflectance is a flat surface's at normal incidence, and the colour is that of its mirror reflection in daylight. They and ε are means over polarisations. The film is free-standing and has that mean ε, and the sunlight is AM1.5G. The sphere is far smaller than the wavelength, and a value for a range is a mean over photon energy.", "r²SCAN misplaces the f levels of La, so the transitions from or to them are unreliable.", "The lowest plasmon is taken as the first energy at which ε₁ rises through zero with an ε₂ under 2, or under 5 if that zero is sharp. The strongest peak of energy loss can lie far higher. Over 8 eV ε₁ often grazes zero, so the plasmon can be many eV wide, and another zero could have counted. Its energy hasn't been tested against measurement."], "structure": {"cell": {"a": 4.501, "b": 18.257, "c": 4.574}, "sites": [["La", "4c", 0, 0.12, 0.25], ["Pd", "4c", 0, 0.3118, 0.25], ["Sn", "4c", 0, 0.4554, 0.25], ["Ge", "4c", 0, 0.7485, 0.25]], "relaxed_in": "r²SCAN", "starting_structure": "a calculated one from the Open Quantum Materials Database"}, "values": {"unscreened_plasma_energy_of_free_electrons_eV": 4.18, "least_unscreened_plasma_energy_over_polarisations_eV": 2.58, "polarisation_of_plasmon_and_onset": "along c", "lowest_plasmon_eV": 12.48, "interband_onset_eV": null, "reflectance_percent": {"450 nm": 47, "550 nm": 49, "633 nm": 47, "650 nm": 48}, "permittivity_at_633_nm": {"ε1": 3.0, "ε2": 16}, "interband_ε2": {"0.5 eV": 37, "0.75 eV": 27, "1 eV": 24, "1.25 eV": 18, "1.5 eV": 18, "2 eV": 16, "3 eV": 13, "5 eV": 8.6}, "colour_CIELAB": {"L*": 75, "a*": -1, "b*": 1, "C*": 2}, "sunlight_absorbed_by_an_opaque_piece_percent": 46, "daylight_through_a_10_nm_film_percent": 27, "width_of_hyperbolic_range_eV": 0.0, "absorption_of_a_small_sphere_in_water_um2_per_um3": {"400 to 700 nm": 16, "700 to 1350 nm": 7.1}, "mean_interband_ε2_from_800_to_2500_nm": 23}, "ground_state": {"method": "r²SCAN", "program": "dft", "energy_above_hull_meV_per_atom": 17, "magnetic_order": "none"}, "notes_on_the_results": {"notes": ["The free electrons' plasma energy is 4.18 eV (4.7 along a, 2.6 along b and 4.9 along c). The plasmon is given for light polarised along c, where the crystal conducts best. That polarisation's ε₁ first rises through zero at 1.78 eV, but with an ε₂ of 15 that is too damped to count as a plasmon. The lowest zero that is sharp, or has little loss, is the plasmon at 12.48 eV.", "For light polarised along c, the ε₂ of the transitions between bands is already over 1 at 0.3 eV, the lowest energy that is looked at, so no onset is given. A clear window, in which it stays under 1 just above the plasmon, is looked for only where the plasmon lies under 5 eV.", "At 633 nm, depending on the polarisation, it reflects 43% along a, 51% along b and 48% along c, a contrast of 7 points by the unrounded values.", "The absorption of a small sphere of it in water has no strong, clear peak between 0.5 and 5 eV, but rises to 56 μm² per μm³ by 5 eV. The sphere's plasmon needs ε₁ near −3.5 and a small ε₂.", "From 2.74 eV to 5.18 eV, ε₁ is negative for one polarisation and positive for another, and that is the widest of several such stretches. But to count as hyperbolic it has to be larger in size than ε₂ in both, and no such range is 0.05 eV wide. Within that stretch it comes nearest at 4.92 eV, where ε is 1.2 + 8.2i along a, −2.1 + 8.4i along b and −1.1 + 8.7i along c."]}, "run_times": {"this_property": ["r²SCAN single point with independent-particle optics (8 atoms, 320 k-points, 160-point k-mesh for the optics, 145 bands, k·p interpolation between the k-points): 1.8 min on 4 vCPUs (AMD EPYC)."]}}